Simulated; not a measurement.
{"formula": "Li2TeS3", "space_group": "P2_1/c", "property": "large polarons", "method": {"name": "r²SCAN, by Fröhlich's model and Feynman's solution of it, from the band masses, the Born charges and the vibrations at Γ", "program": "dft", "known_error": "In our tests on six simple semiconductors and halides, the electrons' coupling lay within 20% of the value that follows from measurements in five (listed by Devreese, arXiv:cond-mat/0004497) and was half of it in CuCl (whose measured phonon we took from memory), and holes, edges of d or f bands and compounds of Pb, Bi or Po weren't tested."}, "notes": ["Spin–orbit coupling is left out. Where an edge is made of the levels of Te, other than s levels, it can change that carrier's mass severalfold, and the other values change with the mass.", "Masses are in electron masses, at the polar phonons' energy from each band edge, and α is the Fröhlich coupling. The model leaves out short-range forces, which can trap a carrier whatever its α.", "Here k is in the reciprocal vectors of the cell that is given.", "The remaining notes are on the crystal's structure and ground state.", "The gap in r²SCAN is typically 20 to 30% too narrow, by our tests."], "caution": "Some of these results are doubtful; see the notes after them.", "values": {"electron_frohlich_coupling": 1.21, "electron_polaron_binding_meV": 45, "electron_polaron_mass_m_e": 0.44, "hole_frohlich_coupling": 1.12, "hole_polaron_binding_meV": 41, "hole_polaron_mass_m_e": 0.59, "mean_longitudinal_polar_phonon_meV": 36}, "structure": {"cell": {"a": 5.434, "b": 11.554, "c": 7.893, "beta": 91.65}, "sites": [["Li", "4e", 0.2357, 0.0862, 0.37], ["Li", "4e", 0.258, 0.7273, 0.3548], ["Te", "4e", 0.2837, 0.0874, 0.8172], ["S", "4e", 0.2294, 0.2445, 0.6238], ["S", "4e", 0.2561, 0.5718, 0.1303], ["S", "4e", 0.2826, 0.599, 0.6368]], "relaxed_in": "r²SCAN", "starting_structure": "a calculated one from the Materials Project"}, "ground_state": {"method": "r²SCAN", "program": "dft", "energy_above_hull_meV_per_atom": 0, "magnetic_order": "none"}, "notes_on_the_results": {"notes": ["ε∞ is 6.88 and ε₀ is 15.5, and 1/ε∞ − 1/ε₀, as a mean over directions, is 0.0812. The longitudinal polar modes that screen most lie between 24 and 48 meV.", "Electrons, at the zone-boundary point k = (0.5, 0, 0): the conductivity mass is 0.29, and α uses ⟨√m⟩² = 0.56. Summed over the polar modes, α is 1.21, and with a mean phonon of 37 meV the length √(ħ/2mω) is 13.7 Å. The polaron is bound by 45.1 meV, and its mass is 0.44. With the band's anisotropy, the coupling is taken to add to the polaron's mass as α = 2.05 would in a round band. By direction and band, the masses run from about 0.10 to 2.5 or more, so one mass stands for them only roughly.", "Holes, at a point near k = (0.48, 0, −0.14): the conductivity mass is 0.47, and α uses ⟨√m⟩² = 0.49. Summed over the polar modes, α is 1.12, and with a mean phonon of 36 meV the length √(ħ/2mω) is 14.6 Å. The polaron is bound by 41.4 meV, and its mass is 0.59.", "With so narrow a calculated gap, ε∞ and a light band's mass can be far off, and the polarons' values with them."]}, "run_times": {"this_property": ["r²SCAN DFPT Γ-point phonons, permittivity and Born charges with their ground state (24 atoms, 48 k-points, 192-point k-mesh for the density and further k-points of its own for the field's response): 3.6 min on 16 vCPUs (AMD EPYC).", "r²SCAN single point with band energies, 2 runs (24 atoms, 24 k-points): 20 s (bands at 105 k-points) and 20 s (bands at 197 k-points) on 16 vCPUs (AMD EPYC).", "r²SCAN single point with band energies (24 atoms, 24 k-points, bands at 1 k-point): 10 s on 4 vCPUs (AMD EPYC).", "Together these used 68 vCPU-minutes."]}}